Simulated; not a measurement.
{"material": "amorphous Ta₆₄Nb₂₇Si₉ oxide", "family": "optical oxide films and glasses", "design": {"base": "Ta", "second": "Nb", "second_percent": 27, "third": "Si", "third_percent": 9, "fourth": null, "fourth_percent": 0}, "nominal_atomic_percent": {"Nb": 7.81, "O": 71.06, "Si": 2.6, "Ta": 18.52}, "method": "One cell of this glass, which learned potentials quenched from the melt and DFT then relaxed. One cell's values scatter about the glass's. Springs kept the hot anions from pairing. So fast a quench leaves more disorder than a real glass has, and the composition may really crystallise or unmix. VASP then calculated the cells in r²SCAN+rVV10 at one k-point, without spin. A learned potential proposes how the ions follow a strain or a field, and directions in which it slides are pinned. That can leave one cell's modulus a fifth too high. The moduli are Voigt's averages, an upper bound. Neighbours are counted within 1.32 times the cation's usual distance to its three nearest anions, and their means are over the cations. The mean bond length averages each kind of bond's median. The formation energy is from the elements' crystals and molecules, with no correction. The electrons' responses are plain r²SCAN's. The spectrum is of independent electrons on a finer mesh, with the empty bands raised by HSE06's shift. Tauc's line is fitted where α is 30,000 to 200,000 per cm, and no gap is given where it ends well below the cells' lowest transitions. The index is at 633 nm, from ε∞ in a finite field, with that spectrum's dispersion.", "check_against_measurements": {"summary": "Against measurements on dense films and bulk glasses of oxides and oxynitrides, this method's mean error, and its root-mean-square error in a change, were: density 1% low and 5% (45 cases); Young's modulus 18% low and 21% (29 cases); index 1% high and 3% (34 cases); dielectric constant κ 3% low and 37% (76 cases); Tauc gap 13% low and 23% (31 cases, and 1 with no value). Over amorphous materials of all sorts, they were 1% high and 2% for 50 bond lengths, and 1% high and 13% for 53 coordination numbers. No formation energy or thermal conductivity was compared.", "properties": {"density": {"bar": "met", "least_change_taken_as_resolved": "12%"}, "Young's modulus": {"bar": "missed, with an error in a change of 21% (23% among films), against a bar of 11% and 64% for predicting no change", "least_change_taken_as_resolved": "26%"}, "refractive index": {"bar": "missed, with an error in a change of 4.1% among films, against a bar of 3.5% and 19% for predicting no change", "least_change_taken_as_resolved": "7%"}, "dielectric constant κ": {"bar": "missed, with an error in a change of 37% (45% among films), against a bar of 15% and 90% for predicting no change", "least_change_taken_as_resolved": "57%"}, "Tauc gap": {"bar": "missed, with an error in a change of 23%, against a bar of 9% and 39% for predicting no change", "least_change_taken_as_resolved": "26%"}, "mean bond length": {"bar": "missed, with an error in a change of 2.7% among films, against a bar of 2% and 22% for predicting no change", "least_change_taken_as_resolved": "4%"}, "mean coordination number": {"bar": "missed, with an error in a change of 13% (15% among films), against a bar of 10% and 69% for predicting no change", "least_change_taken_as_resolved": "17%"}}}, "atoms_in_the_cell": {"Nb": 8, "O": 69, "Si": 2, "Ta": 18}, "density_g_per_cm3": 6.344, "youngs_modulus_gpa": 77.068, "mean_coordination": 5.286, "mean_bond_length_angstrom": 1.924, "formation_energy_ev_per_atom": -2.964, "static_dielectric_constant": 24.883, "refractive_index": 2.127, "tauc_gap_ev": 4.483, "bulk_modulus_gpa": 57.666, "shear_modulus_gpa": 30.169, "electronic_dielectric_constant": 4.321, "hse06_gap_between_levels_at_gamma_ev": 4.372, "failures": [], "structure_from_the_learned_potential": {"cubic_cell_side_angstrom": 11.08, "positions_angstrom": {"Nb": [[8.457, 9.083, 8.928], [4.829, 9.49, 6.892], [10.525, 9.966, 0.62], [3.483, 6.523, 3.355], [6.468, 2.145, 3.992], [9.396, 4.909, 10.419], [0.844, 11.038, 8.542], [0.358, 3.397, 1.676]], "O": [[9.921, 6.073, 8.841], [2.174, 8.724, 3.856], [6.052, 5.631, 8.868], [0.977, 2.628, 0.113], [7.039, 6.499, 5.132], [8.126, 1.458, 0.347], [2.566, 5.913, 4.908], [3.987, 2.954, 7.1], [1.02, 9.94, 1.696], [6.744, 4.003, 3.924], [2.058, 4.218, 1.854], [1.858, 2.323, 5.218], [4.168, 2.513, 0.491], [4.724, 2.095, 4.762], [10.51, 8.736, 8.945], [4.672, 0.258, 6.917], [9.356, 10.713, 1.853], [7.204, 1.344, 5.577], [1.558, 6.961, 8.03], [0.318, 5.562, 11.043], [8.093, 6.098, 10.968], [7.457, 8.892, 3.548], [10.279, 0.083, 7.681], [0.37, 8.709, 6.305], [6.291, 8.793, 6.029], [4.708, 8.997, 8.615], [8.943, 4.708, 5.012], [2.766, 4.469, 10.244], [8.743, 10.059, 5.536], [1.726, 8.071, 10.812], [4.332, 9.972, 2.246], [6.398, 7.726, 1.119], [2.567, 6.927, 1.809], [10.604, 3.648, 9.285], [6.661, 10.616, 1.538], [4.425, 7.41, 10.517], [5.716, 3.004, 9.063], [1.681, 1.659, 8.767], [9.775, 4.029, 1.069], [2.079, 9.63, 8.691], [8.892, 7.87, 7.086], [7.967, 1.395, 3.018], [3.272, 8.676, 6.252], [10.32, 8.092, 0.829], [0.093, 1.714, 2.493], [8.873, 9.995, 10.468], [8.054, 3.695, 10.004], [2.907, 0.916, 1.864], [3.277, 10.995, 4.589], [7.111, 8.011, 9.482], [4.899, 7.743, 3.536], [4.03, 5.627, 7.26], [0.031, 3.788, 3.858], [4.278, 5.048, 2.664], [7.605, 10.284, 7.838], [5.791, 0.845, 10.497], [9.922, 1.62, 5.581], [1.911, 0.136, 6.694], [9.494, 7.263, 4.461], [0.146, 6.204, 2.733], [0.84, 11.016, 4.204], [0.291, 11.027, 10.353], [6.696, 4.231, 6.458], [8.056, 1.569, 8.243], [1.653, 4.172, 7.616], [0.218, 5.979, 6.074], [5.388, 5.056, 0.327], [3.712, 10.342, 10.943], [5.537, 1.61, 2.416]], "Si": [[8.006, 0.527, 1.654], [7.35, 4.944, 5.123]], "Ta": [[3.732, 4.232, 0.792], [2.221, 5.712, 6.817], [7.188, 2.007, 9.801], [2.485, 10.496, 2.859], [1.738, 9.632, 5.521], [6.176, 6.565, 10.525], [8.055, 8.232, 5.284], [1.312, 3.38, 9.42], [10.495, 5.632, 4.407], [0.253, 1.82, 4.411], [3.267, 8.847, 10.012], [8.608, 0.519, 6.618], [6.003, 8.886, 2.427], [10.712, 7.344, 7.736], [5.344, 4.267, 7.739], [3.459, 1.504, 6.002], [0.765, 6.974, 1.014], [4.715, 0.648, 0.984]]}}, "structure_relaxed_by_dft": {"cubic_cell_side_angstrom": 11.054, "positions_angstrom": {"Nb": [[8.436, 9.138, 8.801], [5.181, 9.682, 7.045], [10.462, 9.876, 0.57], [3.489, 6.488, 3.378], [6.451, 2.198, 3.942], [9.332, 4.858, 10.388], [0.754, 10.894, 8.488], [0.306, 3.598, 1.78]], "O": [[9.929, 6.12, 8.873], [2.295, 8.714, 3.94], [6.179, 5.595, 8.762], [0.858, 2.683, 0.212], [7.089, 6.491, 5.128], [8.068, 1.456, 0.316], [2.596, 5.859, 4.944], [3.885, 3.038, 7.06], [0.985, 9.761, 1.705], [6.835, 4.048, 3.827], [2.1, 4.218, 1.845], [1.83, 2.365, 5.143], [4.174, 2.458, 0.526], [4.703, 2.249, 4.728], [10.551, 8.785, 8.945], [4.684, 0.404, 6.898], [9.349, 10.696, 1.807], [7.108, 1.316, 5.513], [1.609, 6.954, 8.053], [0.35, 5.429, 11.01], [8.049, 6.094, 10.964], [7.526, 8.779, 3.402], [10.049, 10.992, 7.744], [0.534, 8.781, 6.421], [6.305, 8.797, 5.849], [4.848, 9.133, 8.729], [8.972, 4.711, 5.115], [2.768, 4.357, 10.209], [8.698, 10.064, 5.479], [1.725, 7.941, 10.744], [4.367, 10.025, 2.432], [6.188, 7.817, 0.938], [2.495, 6.959, 1.9], [10.45, 3.592, 9.265], [6.654, 10.604, 1.543], [4.348, 7.16, 10.23], [5.605, 2.992, 9.045], [1.485, 1.589, 8.813], [9.653, 4.043, 1.069], [2.127, 9.633, 8.721], [8.953, 7.926, 7.024], [7.971, 1.43, 2.999], [3.531, 8.923, 6.393], [10.258, 7.982, 0.783], [0.089, 1.806, 2.481], [8.814, 9.967, 10.406], [7.94, 3.688, 9.972], [2.834, 0.789, 1.723], [3.235, 0.021, 4.594], [7.209, 7.967, 9.367], [4.94, 7.668, 3.508], [4.023, 5.657, 7.342], [0.003, 3.764, 3.912], [4.288, 5.042, 2.634], [7.318, 10.246, 7.739], [5.716, 0.781, 10.444], [9.869, 1.605, 5.598], [1.841, 0.232, 6.725], [9.553, 7.256, 4.387], [0.099, 5.934, 2.626], [0.856, 10.978, 4.162], [0.277, 10.952, 10.348], [6.633, 4.167, 6.366], [7.956, 1.556, 8.189], [1.556, 4.152, 7.69], [0.245, 6.031, 6.099], [5.431, 5.009, 0.296], [3.835, 10.049, 0.025], [5.506, 1.6, 2.425]], "Si": [[7.993, 0.545, 1.642], [7.363, 4.926, 5.106]], "Ta": [[3.752, 4.193, 0.767], [2.215, 5.642, 6.871], [7.093, 1.99, 9.764], [2.391, 10.442, 2.861], [1.961, 9.64, 5.623], [6.188, 6.501, 10.439], [8.055, 8.239, 5.183], [1.198, 3.308, 9.496], [10.487, 5.622, 4.438], [0.232, 1.777, 4.378], [3.312, 8.723, 9.953], [8.539, 0.555, 6.557], [5.967, 8.864, 2.392], [10.734, 7.358, 7.742], [5.321, 4.263, 7.704], [3.435, 1.582, 5.933], [0.756, 6.909, 0.966], [4.7, 0.587, 1.009]]}}, "run_times": ["melt and quench on the learned potential PET-MAD-S 1.6, 6 runs (97 to 100 atoms): 4,033 to 11,527 s each on 4 vCPUs (AMD EPYC, Intel Xeon).", "r²SCAN+rVV10 relaxation in VASP, 6 runs (97 to 100 atoms): 725 to 2,838 s each on 16 vCPUs (AMD EPYC, Intel Xeon).", "r²SCAN response to a field in VASP, 4 runs (97 to 100 atoms): 1,332 to 3,751 s each on 16 vCPUs (AMD EPYC, Intel Xeon).", "r²SCAN+rVV10 force constants in VASP, 4 runs (97 to 100 atoms): 517 to 873 s each on 16 vCPUs (AMD EPYC, Intel Xeon).", "r²SCAN+rVV10 elastic constants in VASP, 6 runs (97 to 100 atoms): 805 to 1,284 s each on 16 vCPUs (AMD EPYC, Intel Xeon).", "HSE06 levels in VASP, 4 runs (97 to 100 atoms): 195 to 407 s each on 16 vCPUs (AMD EPYC, Intel Xeon).", "r²SCAN optical spectrum in VASP, 4 runs (97 to 100 atoms): 756 to 1,212 s each on 16 vCPUs (AMD EPYC, Intel Xeon).", "r²SCAN response to a field in VASP (again, by damped steps, as the Born charges had missed their sum rule) (97 atoms): 3,098 s on 16 vCPUs (Intel Xeon)."]}